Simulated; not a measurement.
{"formula": "Ba2BiCoO6", "space_group": "I4/mmm", "property": "core-level binding energy in X-ray photoemission", "of": {"line": "Bi 4f7/2"}, "method": {"name": "HSE06 without the valence electrons' spin–orbit coupling, with a core electron taken out of one atom in a supercell of 60 atoms, and the valence electrons relaxed (ΔSCF)", "program": "dft", "known_error": "In our tests without moments, this calculation in HSE06 put 15 measured lines of elements past Ti too low by 0.4 to 2.8 eV, so only differences between one element's crystals should be set against measurements."}, "notes": ["The spins were started in the crystal's antiferromagnetic order, but without its U.", "Counted from the valence band's top, an energy tells as much of that top as of the atom's charge, and a spectrum that is counted from the Fermi level would lie higher.", "The energies are the calculation's own, with no measured line to set their scale. In the supercell, the DFT code's search for a lower state of the electrons was off. Satellites, vibrations and surfaces are left out.", "The remaining notes are on the crystal's structure and ground state.", "In our tests on oxides, the gap in r²SCAN with a U missed measured ones by 0.5 eV on average, and was about as often too wide as too narrow.", "r²SCAN+U can choose the wrong magnetic order, or give one to a crystal that really has none."], "caution": "The crystal's structure or ground state is in some doubt; see the notes after the results.", "values": {"binding_energy_from_the_valence_band_top_eV": 155.18, "counted_from": "the valence band's top"}, "structure": {"cell": {"a": 5.92, "c": 8.066}, "sites": [["Ba", "4d", 0, 0.5, 0.25], ["Bi", "2a", 0, 0, 0], ["Co", "2b", 0, 0, 0.5], ["O", "4e", 0, 0, 0.2686], ["O", "8h", 0.249, 0.249, 0]], "relaxed_in": "r²SCAN+U (U = 2.3 eV on Co)", "starting_structure": "a calculated one from the Alexandria database"}, "ground_state": {"method": "r²SCAN+U", "program": "dft", "energy_above_hull_meV_per_atom": 15, "magnetic_order": "antiferromagnetic", "kind_of_order_is_decided_in_this_method": false}, "notes_on_the_results": {"notes": ["The same calculation in plain r²SCAN gives 157.10 eV. Part of that difference is the core's own, and alike in all of the element's crystals.", "The hole leaves the supercell charged. The DFT code adds 0.20 eV for its periodic images, with the electrons' permittivity of 9.5 to 10.5 that it gives in PBEsol+U.", "The remaining notes are on the crystal's structure and ground state.", "The crystal's relaxation began in space group I4/m with 10 atoms in the primitive cell, and ended within 0.03 Å of the higher symmetry of space group I4/mmm.", "In its magnetic order, a distortion strains the crystal by up to 0.2%, which is averaged out in the structure that is given."]}, "run_times": {"this_property": ["HSE06 single point (20 atoms, 30 k-points, spin-polarised): 13 min on 16 vCPUs (Intel Xeon).", "PBEsol+U DFPT permittivity and Born charges with their ground state (20 atoms, 108 k-points, further k-points of its own for the field's response, spin-polarised): 6.0 min on 16 vCPUs (Intel Xeon).", "pydefect, image-charge correction: 2 s on 4 vCPUs (AMD EPYC).", "HSE06 ΔSCF core-level binding energy from a ground state and a core-hole run (60 atoms, 10 k-points, spin-polarised): 75 min on 32 vCPUs (Intel Xeon).", "r²SCAN+U single point (20 atoms, 30 k-points, spin-polarised): 28 s on 4 vCPUs (Intel Xeon).", "r²SCAN single point (20 atoms, 30 k-points, spin-polarised): 2.2 min on 4 vCPUs (Intel Xeon).", "r²SCAN ΔSCF core-level binding energy from a ground state and a core-hole run (60 atoms, 10 k-points, spin-polarised): 1.8 min on 16 vCPUs (AMD EPYC).", "Together these used 46 vCPU-hours."]}}